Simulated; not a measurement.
{"formula": "Bi2ZnS4", "space_group": "Fd-3m", "property": "electric field gradients and quadrupole couplings", "method": {"name": "r²SCAN+rVV10", "program": "dft", "known_error": "In our tests on 74 crystals, 83 quadrupole couplings of various elements lay typically 10% from the measured ones, and within 25% four times in five, though small ones can be far off."}, "notes": ["The gradients are for atoms at rest. Vzz is the tensor's principal value of largest size. A coupling is the size of eQVzz/h, for the isotope's tabulated quadrupole moment Q (Stone, IAEA, INDC(NDS)-0833, 2021, and for Bi arXiv:2503.19488). The gradients are calculated with harder PAW data than usual, which can change the gradients at elements other than Bi by about a tenth.", "Spin–orbit coupling is left out, which can move the gradients at and beside Bi. In our tests it moved some heavy elements' by next to nothing, and Bi's in Bi₂Se₃ by over half.", "The remaining notes are on the crystal's structure and ground state.", "Without spin–orbit coupling, the gap in r²SCAN+rVV10 of a compound of Pb, Bi or Po can be far wider than the real one, as it is in PbTe and Bi₂Te₃.", "With spin–orbit coupling a gap in r²SCAN+rVV10 is usually too narrow, so it needn't be nearer the real one than the gap without."], "caution": "The crystal's structure or ground state is in some doubt; see the notes after the results.", "structure": {"origin_choice": 2, "cell": {"a": 11.141}, "sites": [["Bi", "16c", 0, 0, 0], ["Zn", "8b", 0.375, 0.375, 0.375], ["S", "32e", 0.2522, 0.2522, 0.2522]], "relaxed_in": "r²SCAN+rVV10", "starting_structure": "a calculated one from the Alexandria database"}, "values": {"sites": {"Bi": {"Vzz_1e21_V_per_m2": -3.72, "asymmetry": 0.0, "Vzz_axis": "along ⟨111⟩", "isotope": "209Bi", "quadrupole_coupling_size_MHz": 38.0, "highest_NQR_line_MHz": 6.33}, "Zn": {"Vzz_1e21_V_per_m2": 0.0}, "S": {"Vzz_1e21_V_per_m2": 5.85, "asymmetry": 0.0, "isotope": "33S", "quadrupole_coupling_size_MHz": 9.82, "highest_NQR_line_MHz": 4.91}}}, "ground_state": {"method": "r²SCAN+rVV10", "program": "dft", "energy_above_hull_meV_per_atom": 91, "magnetic_order": "none"}, "notes_on_the_results": {"notes": ["Among the atoms of Bi, Vzz lies along 4 different directions.", "By Löwdin's projections, Bi's p orbital along the axis of Vzz holds 0.72 electrons, and the two across it 0.71 each on average. These counts move charge from anions to cations, so they compare only between sites with like neighbours, and to about 0.03 electron. In our tests an imbalance of under 0.2 electron followed the gradient poorly.", "The remaining notes are on the crystal's structure and ground state.", "Another structure of this formula, one built by analogy with a form of Bi₂HgS₄, in space group C2/m, lies 26 meV per atom below the crystal."]}, "run_times": {"this_property": ["r²SCAN+rVV10 single point with electric field gradients (14 atoms, 5×5×5 k-mesh, 800 eV cutoff): 35 s on 4 vCPUs (AMD EPYC).", "r²SCAN+rVV10 single point (14 atoms, 5×5×5 k-mesh): 18 s on 4 vCPUs (AMD EPYC).", "Together these used 3.5 vCPU-minutes."]}}